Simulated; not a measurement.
{"formula": "Ag2CoAlF7", "space_group": "P-1", "property": "Bader charges", "method": {"name": "r²SCAN+U (U = 2.3 eV on Co), with Bader's analysis of the density", "program": "our DFT code", "known_error": "In our tests on over 100 crystals, our DFT code's and VASP's mean charges of an element differed by 0.01 e in the median, and by about 0.3 e at most, in perchlorates, where our DFT code's match a calculation with all the electrons."}, "notes": ["Sites are numbered by element in the order of the structure's list, and are given only where an element's atoms differ by 0.05 e or more.", "A Bader charge is not an oxidation state: in a salt it's usually smaller, and in an alloy it also counts how the atoms share the space.", "Our own script averages the atoms' charges, and gives any maximum of the density on a bond between two like atoms of a non-metal or metalloid to those atoms.", "The remaining notes are on the crystal's structure and ground state.", "In our tests on five chlorides and bromides, the gap in r²SCAN with a U was up to 1.5 eV too narrow. We have tested no fluoride, whose gap may be several eV too narrow.", "r²SCAN+U can choose the wrong magnetic order, or give one to a crystal that really has none.", "With a U, an order of the d orbitals can distort a crystal far more than it really does."], "structure": {"cell": {"a": 7.215, "b": 7.265, "c": 7.282, "alpha": 88.21, "beta": 60.38, "gamma": 60.71}, "sites": [["Ag", "1a", 0, 0, 0], ["Ag", "1b", 0, 0, 0.5], ["Ag", "1c", 0, 0.5, 0], ["Ag", "1d", 0.5, 0, 0], ["Co", "1g", 0, 0.5, 0.5], ["Co", "1h", 0.5, 0.5, 0.5], ["Al", "1e", 0.5, 0.5, 0], ["Al", "1f", 0.5, 0, 0.5], ["F", "2i", 0.1293, 0.6218, 0.6203], ["F", "2i", 0.2335, 0.1835, 0.4815], ["F", "2i", 0.2657, 0.7945, 0.1255], ["F", "2i", 0.2726, 0.4348, 0.1811], ["F", "2i", 0.3116, 0.127, 0.7951], ["F", "2i", 0.3852, 0.8204, 0.5623], ["F", "2i", 0.3985, 0.5125, 0.8163]], "relaxed_in": "r²SCAN+U (U = 2.3 eV on Co)", "starting_structure": "a calculated one from the Materials Cloud three-dimensional crystals database, as copied in the data set Massive Atomic Diversity"}, "values": {"mean_charges_e": {"Ag": 0.81, "Co": 1.57, "Al": 2.64, "F": -0.83}, "charges_of_unlike_sites_e": {"F1": -0.79, "F2": -0.85, "F3": -0.83, "F4": -0.85, "F5": -0.83, "F6": -0.85, "F7": -0.85}, "mean_basin_volumes_Å3": {"Ag": 19.2, "Co": 9.0, "Al": 3.0, "F": 12.7}}, "ground_state": {"method": "r²SCAN+U", "program": "our DFT code", "energy_above_hull_meV_per_atom": 6, "magnetic_order": "ferrimagnetic"}, "notes_on_the_results": {"notes": ["The remaining notes are on the crystal's structure and ground state.", "The crystal's structure is within 0.1 Å of space group C2/c.", "The crystal's relaxation began in space group Imma with 22 atoms in the primitive cell, and didn't keep that symmetry.", "Its opposed Co moments are equal, as in an antiferromagnet, and it counts as ferrimagnetic only because no symmetry relates their sites."]}, "run_times": {"this_property": ["Our DFT code, r²SCAN+U single point with Bader charges (22 atoms, 150 k-points, spin-polarised): 43 s on 16 vCPUs (AMD EPYC)."]}}